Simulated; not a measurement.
{"material": "P2₁/c MoO₂(010) on Im-3m Li(111)", "family": "joints between two conductors", "design": {"substrate": "Li", "film": "MoO2", "fit": 1}, "method": "One abrupt interface between two stoichiometric slabs in vacuum, at 0 K, with the film strained to the substrate. Indices are on the axes of each space group's standard setting. Each crystal was relaxed beforehand in r²SCAN+rVV10 in VASP. The learned potential PET-MAD ranked its faces and endings, and with D3 chose the arrangement, and but for magnetic metals and some other magnets set the film's thinning and inner displacements and each slab's far face, which DFT holds as they are. r²SCAN+rVV10 in our DFT code (PAW, 480 eV, dipole correction) relaxed up to 6 Å on each side of the interface, and the same atoms of each slab alone, for up to three pairs of endings. The values are those of the pair with the highest work of separation less the cost of its two cuts, which is the potential's less what the bare slabs gain in DFT.", "check_against_measurements": {"summary": "The works were compared with published values for 30 pairs. The 6 pairs of solid elements, whose values rest on estimated surface energies, were 0.27 J/m² off (root mean square), but the 24 of a metal on a carbide, nitride or boride, mostly measured as liquid drops and then raised by 28% (the median by which the solid metals' calculated surface energies exceed their liquids' measured surface tensions), were 1.3 J/m² too high on average, and their differences hardly beat predicting none (1.15 against 1.26 J/m²). The work functions of 41 faces, nearly all of elements, were 0.31 eV off, and 0.11 eV too low on average. Works between other compounds, and the distance, are unchecked. About a fifth of the library was added after this comparison: most of its magnets, ordered alloys and semimetals, every crystal of over 24 atoms, and those with Pr, Nd or a noble gas.", "properties": {"work of separation": {"bar": "missed, with an error in a change of 1.18 J/m², against a bar of 0.45 and 1.44 for predicting no change", "least_change_taken_as_resolved": "1.45 J/m²"}, "contact potential": {"bar": "missed, with an error in a change of 0.41 eV, against a bar of 0.30 and 0.82 for predicting no change", "least_change_taken_as_resolved": "0.45 eV"}}}, "warnings": ["MoO₂ is taken to have no magnetic order, and so has no spin here, whether or not r²SCAN would give it a moment.", "Nothing tests how far the two crystals would react in time, or whether this interface could be grown. Other faces, endings or oxygen contents can give very different values."], "caution": "Some of these results are doubtful; see the notes after them.", "substrate": {"formula": "Li", "space_group": "Im-3m", "lattice_lengths_A": [3.474, 3.474, 3.474], "face": "(111)", "cells_in_the_ending": 1, "outer_planes_before_relaxing": "Li, Li at 1.0 Å, Li at 2.0 Å", "bare_work_function_eV": 2.91}, "film": {"formula": "MoO2", "space_group": "P2_1/c", "lattice_lengths_A": [5.534, 4.865, 5.636], "face": "(010)", "cells_in_the_ending": 1, "outer_planes_before_relaxing": "O₂, Mo₂ at 1.1 Å, O₂ at 2.1 Å, O₂ at 2.5 Å", "on_the_relaxed_bare_face": "each element's outermost atom lies at a depth of 0.0 Å for O and 1.3 Å for Mo", "note": "The lattice lengths are the unstrained crystal's, and the bare levels the strained film's.", "bare_work_function_eV": 6.02}, "fit": "3 cells of MoO₂(010) on 4 of Li(111), with [201] along [10-1], in 83.6 Å² and 138 atoms; the film is strained by +2.8% and +0.6% in the plane and −2.1% along its normal", "values": {"work_of_separation_J_per_m2": 3.31, "shortest_distance_across_A": 1.8, "contact_potential_eV": 3.11}, "standard_errors": {}, "definitions": {"work_of_separation_J_per_m2": "The energy to part the interface into two relaxed slabs, with the film still strained.", "shortest_distance_across_A": "The shortest distance between an atom of the substrate and one of the film.", "contact_potential_eV": "The film's work function less the substrate's, on the bare faces that join."}, "search": ["the learned potential PET-MAD, with D3's dispersion, relaxed 32 placings, and has a work of separation of 3.16 J/m² for this one", "MoO₂ ends, before relaxing and in one cell of its face, in O₂, Mo₂ at 1.1 Å, O₂ at 2.1 Å, O₂ at 2.5 Å"], "other_endings": [], "bonding": "shortest distance across 1.80 Å (O–Li, the film's atom first); contacts within 1.17 times their covalent radii and 0.7 Å of both atoms' shortest: O–Li 44.3 per nm² at 1.80–2.15 Å, Mo–Li 3.6 per nm² at 2.53–2.55 Å", "structure": {"cell_A": [[9.826, 0.0, 0.0], [-4.913, 8.509, 0.0], [0.0, 0.0, 35.84]], "symbols": "Li Li Li Li Li Li Li Li Li Li Li Li Li Li Li Li Li Li Li Li Li Li Li Li Li Li Li Li Li Li Li Li Li Li Li Li Li Li Li Li Li Li Li Li Li Li Li Li O O Mo Mo O O O O Mo Mo O O O O Mo Mo O O O O Mo Mo O O O O Mo Mo O O O O Mo Mo O O O O Mo Mo O O O O Mo Mo O O O O Mo Mo O O O O Mo Mo O O O O Mo Mo O O O O Mo Mo O O O O Mo Mo O O O O Mo Mo O O O O Mo Mo O O", "substrate_atoms": 48, "positions_from_the_learned_potential_A": [[2.46, 1.43, 6.93], [0.01, 2.85, 8.27], [0.01, 0.01, 8.93], [2.46, 1.43, 9.96], [0.01, 2.84, 11.09], [0.0, 0.0, 11.96], [2.25, 1.29, 12.91], [-0.01, 3.3, 13.87], [8.95, 1.22, 15.4], [1.63, 2.52, 15.88], [-1.08, 4.32, 16.28], [2.83, 7.89, 18.0], [0.01, 5.69, 6.93], [-2.45, 7.1, 8.27], [-2.45, 4.26, 8.93], [0.01, 5.68, 9.96], [-2.45, 7.09, 11.09], [-2.46, 4.25, 11.96], [-0.09, 5.83, 12.84], [-3.45, 8.28, 15.5], [6.57, 2.75, 15.46], [-0.86, 7.1, 15.26], [5.45, 6.56, 17.94], [6.56, 5.43, 15.99], [7.38, 1.43, 6.93], [4.92, 2.85, 8.27], [4.92, 0.01, 8.93], [7.38, 1.43, 9.96], [4.92, 2.84, 11.09], [4.91, 0.0, 11.96], [7.43, 1.46, 12.87], [3.98, 4.21, 15.41], [4.71, 2.43, 13.53], [5.45, 0.85, 17.94], [2.85, 2.19, 18.01], [3.86, 1.24, 15.92], [4.92, 5.69, 6.93], [2.46, 7.1, 8.27], [2.46, 4.26, 8.93], [4.92, 5.68, 9.96], [2.46, 7.09, 11.09], [2.46, 4.25, 11.96], [5.18, 5.74, 13.03], [2.55, 7.15, 13.57], [1.47, 5.4, 15.6], [3.91, 6.95, 15.99], [1.49, 8.3, 15.83], [0.63, 3.63, 17.92], [-0.86, 7.26, 28.91], [1.42, 5.39, 28.58], [5.28, 3.84, 27.58], [2.95, 5.04, 27.47], [7.18, 3.94, 26.7], [-0.22, 2.65, 26.6], [-0.23, 5.45, 26.31], [2.23, 3.84, 26.22], [-1.85, 5.04, 25.2], [0.38, 3.9, 25.14], [6.12, 5.09, 24.25], [-1.25, 3.48, 24.13], [-1.26, 6.34, 23.9], [1.22, 5.1, 23.81], [5.3, 3.91, 22.85], [3.05, 5.02, 22.77], [7.12, 3.83, 21.8], [-0.23, 2.58, 21.69], [-0.24, 5.44, 21.52], [2.21, 3.83, 21.43], [-1.87, 5.03, 20.45], [0.37, 3.91, 20.42], [6.11, 5.17, 19.31], [-1.18, 3.57, 19.19], [-1.27, 6.31, 19.08], [1.21, 5.08, 18.91], [5.29, 3.89, 18.0], [3.12, 4.98, 17.89], [7.05, 3.78, 16.87], [-0.18, 2.6, 16.57], [4.05, 4.43, 28.91], [6.33, 2.55, 28.58], [0.37, 1.0, 27.58], [7.86, 2.2, 27.47], [2.26, 1.1, 26.7], [-0.22, 8.32, 26.6], [4.68, 2.61, 26.31], [7.15, 1.0, 26.22], [3.06, 2.21, 25.2], [5.29, 1.07, 25.14], [1.21, 2.26, 24.25], [3.66, 0.64, 24.13], [3.65, 3.5, 23.9], [6.13, 2.26, 23.81], [0.38, 1.08, 22.85], [7.96, 2.19, 22.77], [2.21, 0.99, 21.81], [-0.24, 8.25, 21.67], [4.69, 2.58, 21.55], [7.12, 1.0, 21.43], [3.05, 2.18, 20.51], [5.28, 1.07, 20.42], [1.31, 2.35, 19.26], [3.73, 0.82, 19.11], [3.69, 3.53, 19.16], [6.14, 2.25, 18.93], [0.29, 0.97, 17.89], [8.03, 2.19, 17.9], [2.14, 0.93, 16.8], [-0.19, 8.25, 16.63], [-0.86, 1.59, 28.91], [-3.49, 8.23, 28.58], [0.37, 6.68, 27.58], [-1.97, 7.88, 27.47], [2.26, 6.77, 26.7], [4.69, 5.49, 26.6], [4.68, 8.28, 26.31], [-2.68, 6.68, 26.22], [3.06, 7.88, 25.2], [5.29, 6.74, 25.14], [1.21, 7.93, 24.25], [3.66, 6.32, 24.13], [8.57, 0.66, 23.9], [-3.7, 7.93, 23.81], [0.38, 6.75, 22.85], [-1.86, 7.86, 22.77], [2.21, 6.67, 21.81], [4.67, 5.43, 21.69], [4.68, 8.27, 21.56], [-2.7, 6.67, 21.4], [3.04, 7.87, 20.51], [5.28, 6.76, 20.44], [1.29, 8.02, 19.24], [3.72, 6.51, 19.14], [8.6, 0.7, 19.14], [-3.69, 7.92, 18.93], [0.28, 6.65, 17.9], [-1.82, 7.78, 17.87], [2.15, 6.63, 16.79], [4.77, 5.42, 16.65]], "relaxed_positions_A": [[2.46, 1.43, 6.93], [0.01, 2.85, 8.27], [0.01, 0.01, 8.93], [2.46, 1.43, 9.96], [0.01, 2.84, 11.09], [0.0, 0.0, 11.96], [2.29, 1.21, 12.95], [0.09, 3.27, 13.85], [8.95, 1.19, 15.5], [1.61, 2.48, 15.93], [-1.09, 4.24, 16.29], [2.84, 7.91, 18.04], [0.01, 5.69, 6.93], [-2.45, 7.1, 8.27], [-2.45, 4.26, 8.93], [0.01, 5.68, 9.96], [-2.45, 7.09, 11.09], [-2.46, 4.25, 11.96], [-0.2, 5.89, 12.94], [-3.41, 8.27, 15.61], [6.53, 2.67, 15.64], [-0.89, 7.03, 15.45], [5.44, 6.57, 17.96], [6.52, 5.34, 16.0], [7.38, 1.43, 6.93], [4.92, 2.85, 8.27], [4.92, 0.01, 8.93], [7.38, 1.43, 9.96], [4.92, 2.84, 11.09], [4.91, 0.0, 11.96], [7.44, 1.47, 12.96], [3.94, 4.18, 15.51], [4.76, 2.43, 13.65], [5.47, 0.93, 17.93], [2.89, 2.21, 18.04], [3.84, 1.13, 15.95], [4.92, 5.69, 6.93], [2.46, 7.1, 8.27], [2.46, 4.26, 8.93], [4.92, 5.68, 9.96], [2.46, 7.09, 11.09], [2.46, 4.25, 11.96], [5.19, 5.74, 13.09], [2.51, 7.08, 13.6], [1.48, 5.43, 15.71], [3.9, 6.89, 16.02], [1.47, 8.22, 15.9], [0.69, 3.64, 17.94], [-0.84, 7.26, 28.97], [1.44, 5.39, 28.64], [5.3, 3.84, 27.65], [2.97, 5.03, 27.53], [7.2, 3.93, 26.76], [-0.2, 2.65, 26.67], [-0.21, 5.44, 26.37], [2.25, 3.84, 26.29], [-1.83, 5.04, 25.26], [0.4, 3.9, 25.2], [6.14, 5.09, 24.31], [-1.23, 3.48, 24.19], [-1.24, 6.33, 23.96], [1.24, 5.09, 23.87], [5.32, 3.91, 22.91], [3.07, 5.02, 22.83], [7.15, 3.83, 21.88], [-0.21, 2.59, 21.77], [-0.23, 5.43, 21.58], [2.24, 3.83, 21.47], [-1.86, 5.02, 20.53], [0.4, 3.9, 20.49], [6.14, 5.17, 19.4], [-1.2, 3.55, 19.33], [-1.24, 6.32, 19.15], [1.19, 5.07, 19.0], [5.31, 3.89, 18.07], [3.14, 5.0, 17.97], [7.08, 3.78, 16.95], [-0.18, 2.55, 16.65], [4.07, 4.42, 28.97], [6.35, 2.55, 28.64], [0.39, 1.0, 27.65], [7.88, 2.2, 27.53], [2.28, 1.1, 26.76], [-0.2, 8.32, 26.67], [4.7, 2.61, 26.37], [7.16, 1.0, 26.29], [3.08, 2.2, 25.26], [5.31, 1.06, 25.2], [1.23, 2.25, 24.31], [3.68, 0.64, 24.19], [3.67, 3.5, 23.96], [6.15, 2.26, 23.87], [0.4, 1.07, 22.91], [7.98, 2.18, 22.83], [2.24, 0.99, 21.87], [-0.22, 8.25, 21.74], [4.71, 2.59, 21.6], [7.14, 1.0, 21.47], [3.08, 2.2, 20.56], [5.31, 1.08, 20.46], [1.34, 2.37, 19.31], [3.76, 0.86, 19.14], [3.72, 3.54, 19.19], [6.14, 2.27, 19.03], [0.33, 0.96, 17.97], [8.07, 2.2, 17.99], [2.17, 0.94, 16.88], [-0.2, 8.21, 16.73], [-0.84, 1.59, 28.97], [-3.47, 8.22, 28.64], [0.39, 6.67, 27.65], [-1.95, 7.87, 27.53], [2.28, 6.77, 26.76], [4.71, 5.48, 26.67], [4.7, 8.28, 26.37], [-2.66, 6.67, 26.29], [3.08, 7.88, 25.26], [5.31, 6.74, 25.2], [1.23, 7.93, 24.31], [3.68, 6.31, 24.19], [8.59, 0.66, 23.96], [-3.68, 7.93, 23.87], [0.4, 6.74, 22.91], [-1.84, 7.86, 22.83], [2.23, 6.66, 21.88], [4.69, 5.43, 21.77], [4.7, 8.28, 21.62], [-2.69, 6.67, 21.46], [3.07, 7.88, 20.57], [5.3, 6.75, 20.5], [1.31, 8.06, 19.26], [3.71, 6.5, 19.24], [8.64, 0.69, 19.18], [-3.68, 7.9, 19.01], [0.31, 6.65, 18.03], [-1.81, 7.79, 17.99], [2.19, 6.63, 16.88], [4.76, 5.38, 16.71]], "largest_force_eV_per_A": 0.049}, "notes_on_the_results": {"warnings": ["The joined cell has rearranged, moving an atom of Li in Li by 2.8 Å, and another search could end elsewhere.", "In the joined cell, through much of the slab of Li, some distances between neighbours have changed by about 0.4 Å beyond any strain, so it may no longer have the structure that is named."]}, "run_times": ["structure search with the learned potential PET-MAD and D3 (138 atoms): 502 s on 16 vCPUs (AMD EPYC).", "r²SCAN+rVV10 relaxation of a slab in our DFT code, 3 runs (48 to 138 atoms): 34 to 314 s each on 16 vCPUs (AMD EPYC).", "r²SCAN+rVV10 single point of a slab in our DFT code, 3 runs (48 to 138 atoms): 14 to 164 s each on 16 vCPUs (AMD EPYC)."]}